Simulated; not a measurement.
{"formula": "AlN", "space_group": "P4_2/mnm", "property": "point defect", "of": {"defect": "Mg on Al's site"}, "method": {"name": "HSE06 supercell at one k-point, with the atoms held where r²SCAN left them after a search in PBEsol, and corrected for its size", "program": "VASP 6.6.1, with our DFT code for the band gap and the permittivities, and pydefect 0.10.1 for the correction", "known_error": "Only two deep acceptors' levels were checked, which were 0.06 and 0.13 eV deeper than measured; it binds localised holes less deeply than our study in r²SCAN, by up to 2 eV in the widest gaps."}, "notes": ["Charges from +1 to −1 were calculated, in a supercell of 64 atoms whose images lie 9.7 Å apart. There, at one mean-value k-point, away from Γ, VASP relaxed eight defect structures with PBEsol, and then, with r²SCAN, the best at each charge that the defect held. A relaxation stops, often at its first step in the second functional, once it is predicted to gain under 4 meV more in the first or 8 meV in the second, and that gain is counted. One that runs out of steps may have up to 50 meV left. The size correction (after Kumagai and Oba) uses a static permittivity of 6.9 to 8.3 by axis.", "Only the nearest neighbours are listed, so longer bonds may be left out.", "The remaining notes are on the crystal's structure and ground state.", "The gap in r²SCAN is typically 20 to 30% too narrow, by our tests."], "caution": "Some of these results are doubtful; see the notes after them.", "values": {"host_band_gap_eV": 5.2, "stable_charges": [0, -1], "further_charges_may_be_stable": true, "transition_levels": [{"charges": "0/-1", "above_valence_band_eV": 0.72, "below_conduction_band_eV": 4.48}]}, "measured": ["Measured on AlN (phase not stated): defect level above the valence band 0.5 eV (for Mg, 10 K, acceptor, approximate, photoluminescence).", "Measured on AlN (P63mc): defect level above the valence band 630 meV (for Mg, acceptor activation energy).", "Measured on AlN (wurtzite, P63mc): defect level above the valence band 510 meV (for Mg, acceptor activation energy).", "Measured on AlN (P63mc): defect level above the valence band 530 meV (for Mg, acceptor)."], "structure": {"cell": {"a": 5.286, "c": 3.1}, "sites": [["Al", "4f", 0.1768, 0.1768, 0], ["N", "4g", 0.1848, 0.8152, 0]], "relaxed_in": "r²SCAN", "starting_structure": "a calculated one from the Open Quantum Materials Database"}, "ground_state": {"method": "r²SCAN", "program": "our DFT code", "energy_above_hull_meV_per_atom": 33, "magnetic_order": "none"}, "notes_on_the_results": {"notes": ["VASP then ran HSE06 on two of the defect's structures and on the perfect cell, with the atoms held. Those are the states that were stable in r²SCAN or might become so, and the hybrid hasn't tested any other charge. The valence-band top is the perfect cell's highest level, moved by r²SCAN's step from its k-point to the true top, and the gap of 5.2 eV is HSE06's by our DFT code.", "As the Fermi level rises through the gap, the defect's charge goes from 0 to −1. (0/−1) lies 0.72 eV above the valence-band top and 4.48 eV below the conduction-band bottom. No positive state was found to be stable in the gap (but no starting structure put a second hole into the first one's distortion).", "Counting from the valence-band top, the study from r²SCAN's energies, in the same gap, has (0/−1) at 1.13 eV. That study's energy at a charge of 0 isn't plain r²SCAN's, whose self-interaction tends to spread a carrier. The trapped hole's energy is taken from its orbital, as calculated in the same structure without that carrier.", "At a charge of −1, it has 4 N at 1.99 to 2.07 Å, where Al had 4 N at 1.86 to 1.91 Å. At a charge of 0, with one unpaired electron and 62% of the atoms' spin on one N, it has 4 N at 1.96 to 2.25 Å, where Al had 4 N at 1.86 to 1.91 Å.", "With self-interaction taken out, the study in r²SCAN traps a hole 1.13 eV from the valence-band top, at a charge of 0. Methods can differ by half an eV or more on such a carrier, even on one structure.", "HSE06 often makes so wide a gap too narrow, by a few tenths of an eV or, in the widest, by over 2 eV, so levels may lie further from one edge or both than is given, and one just inside the true gap may be missed.", "The remaining notes are on the crystal's structure and ground state.", "The crystal lies 33 meV per atom above another structure of this formula, a measured one (COD 9008860) in space group P6_3mc."]}, "run_times": {"this_property": ["Our DFT code, r²SCAN single point (8 atoms, 90 k-points): 4 s on 4 vCPUs (AMD EPYC).", "Our DFT code, HSE06 single point with band energies (8 atoms, 54 k-points, bands at 1 k-point): 7 s on 16 vCPUs (AMD EPYC).", "Our DFT code, r²SCAN single point with band energies (8 atoms, 250 k-points, bands at 4 k-points): 5 s on 4 vCPUs (AMD EPYC).", "Our DFT code, r²SCAN DFPT Γ-point phonons, permittivity and Born charges with their ground state (8 atoms, 90 k-points, further k-points of its own for the field's response): 16 s on 4 vCPUs (AMD EPYC).", "pydefect, finite-size charge corrections, 14 runs: 1 to 3 s each on 4 vCPUs (AMD EPYC), summing to 30 s.", "Its runs, timed or not, include those on the perfect crystal, and the semilocal search for the defect's structures."]}}